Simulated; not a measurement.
{"formula": "Rb4TlI5", "space_group": "Immm", "property": "band gap", "method": {"name": "HSE06, without phonons or spin–orbit coupling, but for the values that name the coupling", "program": "dft", "known_error": "In our tests on ten halides of Tl or Pb, HSE06 without spin–orbit coupling missed the measured gap by 0.3 eV on average, either way."}, "notes": ["HSE06's band edges were sought on its k-mesh, at points where the ground state's bands lie at or near their edges, and where its own levels pointed to a narrower gap. So a place that symmetry doesn't fix is usually taken from those bands, and is only rough.", "The change that spin–orbit coupling makes to the gap is from HSE06 made self-consistent with it.", "In our tests on five halides of Tl or Pb, HSE06's gap with the coupling was 0.4 to 1.0 eV narrower than the measured one.", "Coordinates of k are in the reciprocal axes of the conventional cell."], "values": {"band_gap_eV": 4.13, "gap_type": "indirect", "valence_top_at": "near k = (0.25, 0.5, 0.47)", "conduction_bottom_at": "zone-boundary point k = (0.5, 0.5, 0)", "least_direct_gap_eV": 4.17, "least_direct_gap_at": "zone-boundary point k = (0.5, 0.5, 0)", "band_gap_with_spin_orbit_eV": 3.59, "least_direct_gap_with_spin_orbit_eV": 3.63}, "structure": {"cell": {"a": 5.112, "b": 7.228, "c": 25.582}, "sites": [["Rb", "4i", 0, 0, 0.1974], ["Rb", "4i", 0, 0, 0.4007], ["Tl", "2a", 0, 0, 0], ["I", "2d", 0.5, 0, 0.5], ["I", "4j", 0.5, 0, 0.0951], ["I", "4j", 0.5, 0, 0.299]], "relaxed_in": "r²SCAN+rVV10", "starting_structure": "a calculated one from the Alexandria database"}, "ground_state": {"method": "r²SCAN+rVV10", "program": "dft", "energy_above_hull_meV_per_atom": 7, "band_gap_eV": 3.74, "band_gap_with_spin_orbit_eV": 3.18, "magnetic_order": "none"}, "run_times": {"this_property": ["HSE06 single point with band energies, 2 runs (10 atoms, 15 k-points): 20 s (bands at 3 k-points) and 46 s (bands at 6 k-points) on 16 vCPUs (Intel Xeon).", "HSE06+SOC single point with band energies (10 atoms, 15 k-points, bands at 3 k-points): 97 s on 32 vCPUs (Intel Xeon).", "Together these used 69 vCPU-minutes."]}}